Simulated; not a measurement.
{"formula": "Bi3ScSe6", "space_group": "P2_1/m", "property": "Seebeck coefficient against doping and temperature", "of": {"carriers": "electrons"}, "method": {"name": "Boltzmann equation at a constant relaxation time, on r²SCAN's bands with spin–orbit coupling and without rVV10", "program": "The DFT code and BoltzTraP2 26.3.1", "known_error": "In our tests on 18 doped crystals with gaps under 1 eV in r²SCAN, it missed 76 measured coefficients by 24 μV/K in the median, and nine in ten by under 100. Our checks add no k-points between the lines that a note describes, so a value can occasionally be off by several times what they show, above all where many bands cross near an edge, as in a supercell."}, "notes": ["The undoped values hang on the gap, and the coefficient above all on the assumption that electrons and holes have the same relaxation time. At 300 K they hold only for a perfect crystal, since a real one's defects can outnumber so few carriers.", "Each mass is that of one parabolic band with as many electrons and the same conductivity or Seebeck coefficient. Those are of the electrons alone, and count the undoped crystal's own among them. The Seebeck mass is null where no such band was found.", "The values without an axis are for grains of all orientations side by side. In so low a symmetry the axes are the conductivity's principal ones, which are found anew at each doping and temperature.", "While one sign of carrier conducts, the coefficient depends on how the relaxation time changes with energy, and not on its length. The second set of values has scattering in proportion to the density of states, which in doped crystals missed measurements by more, nearly always falling short, and sometimes had the wrong sign.", "The highest power factor is sought among the dopings of 10¹⁷ to 10²¹ per cm³ that give the coefficient the carriers' own sign, and leave the Fermi level within 0.5 eV of the gap.", "Doping only moves the Fermi level in the static crystal's bands, which is crude at 10²¹ per cm³. Phonon drag and polarons are left out, and whether the crystal can be so doped or so heated isn't calculated.", "The remaining notes are on the crystal's structure and ground state.", "The ground state's band edges weren't searched for again with spin–orbit coupling, so its gap with that may be too wide. The ground state's two gaps alone don't show whether spin–orbit coupling has inverted the bands.", "Without spin–orbit coupling, the gap in r²SCAN+rVV10 of a compound of Pb, Bi or Po can be far wider than the real one, as it is in PbTe and Bi₂Te₃.", "With spin–orbit coupling a gap in r²SCAN+rVV10 is usually too narrow, unless the bands are inverted, so it needn't be nearer the real one than the gap without."], "caution": "Some of these results are doubtful; see the notes after them.", "structure": {"cell": {"a": 11.998, "b": 4.002, "c": 11.853, "beta": 106.01}, "sites": [["Bi", "2e", 0.018, 0.25, 0.3062], ["Bi", "2e", 0.4102, 0.25, 0.8518], ["Bi", "2e", 0.6626, 0.25, 0.5791], ["Sc", "2e", 0.8193, 0.25, 0.9659], ["Se", "2e", 0.0402, 0.25, 0.9043], ["Se", "2e", 0.2102, 0.25, 0.2216], ["Se", "2e", 0.3768, 0.25, 0.0726], ["Se", "2e", 0.4082, 0.25, 0.5886], ["Se", "2e", 0.7534, 0.25, 0.1869], ["Se", "2e", 0.8786, 0.25, 0.5279]], "relaxed_in": "r²SCAN+rVV10", "starting_structure": "a calculated one from the Alexandria database"}, "values": {"net_doping_per_cm3": [1e+18, 1e+19, 1e+20, 1e+21], "seebeck_coefficient_microvolt_per_K": {"300 K": [-475, -286, -122, -2], "600 K": [-222, -342, -174, -15], "900 K": [-111, -180, -200, -34]}, "seebeck_coefficient_with_scattering_by_density_of_states_microvolt_per_K": {"300 K": [-374, -188, -79, 16], "600 K": [-228, -284, -130, 21], "900 K": [-135, -180, -158, 8]}, "seebeck_coefficient_by_axis_microvolt_per_K": {"best conducting": {"300 K": [-480, -290, -122, 14], "600 K": [-404, -356, -170, 8], "900 K": [-287, -295, -196, -7]}, "second": {"300 K": [-488, -300, -133, -17], "600 K": [-130, -346, -191, -31], "900 K": [7, -93, -213, -52]}, "third": {"300 K": [-425, -235, -82, -39], "600 K": [217, -214, -165, -85], "900 K": [178, 104, -193, -110]}}, "conductivity_over_relaxation_time_1e18_per_ohm_m_s": {"300 K": [0.052, 0.5, 4.4, 16], "600 K": [0.14, 0.43, 3.7, 16], "900 K": [0.69, 0.8, 3.0, 14]}, "conductivity_over_relaxation_time_by_axis_1e18_per_ohm_m_s": {"best conducting": {"300 K": [0.11, 1.1, 9.6, 28], "600 K": [0.25, 0.9, 7.8, 27], "900 K": [1.1, 1.4, 6.2, 24]}, "second": {"300 K": [0.029, 0.29, 2.8, 16], "600 K": [0.1, 0.28, 2.5, 15], "900 K": [0.61, 0.65, 2.2, 13]}, "third": {"300 K": [0.017, 0.15, 0.89, 5.2], "600 K": [0.08, 0.11, 0.72, 5.3], "900 K": [0.4, 0.36, 0.68, 5.4]}}, "undoped_seebeck_coefficient_microvolt_per_K": {"300 K": -227, "600 K": -141, "900 K": -102}, "undoped_seebeck_coefficient_with_scattering_by_density_of_states_microvolt_per_K": {"300 K": -354, "600 K": -170, "900 K": -129}, "undoped_seebeck_coefficient_by_axis_microvolt_per_K": {"best conducting": {"300 K": -622, "600 K": -384, "900 K": -285}, "second": {"300 K": 419, "600 K": -28, "900 K": 20}, "third": {"300 K": -104, "600 K": 283, "900 K": 184}}, "undoped_conductivity_over_relaxation_time_1e18_per_ohm_m_s": {"300 K": 0.0014, "600 K": 0.13, "900 K": 0.69}, "undoped_conductivity_over_relaxation_time_by_axis_1e18_per_ohm_m_s": {"best conducting": {"300 K": 0.0021, "600 K": 0.2, "900 K": 1.0}, "second": {"300 K": 0.0011, "600 K": 0.099, "900 K": 0.61}, "third": {"300 K": 0.00087, "600 K": 0.09, "900 K": 0.41}}, "undoped_carriers_of_each_sign_per_cm3": {"300 K": 1.7e+16, "600 K": 2.1e+18, "900 K": 1.4e+19}, "fermi_level_above_the_conduction_band_bottom_eV": {"300 K": [-0.07, -0.01, 0.08, 0.32], "600 K": [-0.16, -0.09, 0.05, 0.31], "900 K": [-0.17, -0.14, 0.0, 0.3]}, "conductivity_mass_in_electron_masses": {"300 K": [0.55, 0.56, 0.64, 1.7], "600 K": [0.7, 0.7, 0.77, 1.8], "900 K": [0.88, 0.89, 0.95, 2.0]}, "seebeck_mass_in_electron_masses": {"300 K": [0.87, 0.91, 0.99, null], "600 K": [0.87, 0.87, 0.83, 0.24], "900 K": [0.78, 0.77, 0.74, 0.38]}, "highest_power_factor_over_relaxation_time_1e10_W_per_m_K2_s": {"300 K": 6.9, "600 K": 11, "900 K": 13}, "doping_at_that_power_factor_per_cm3": {"300 K": 7e+19, "600 K": 1e+20, "900 K": 1e+20}, "seebeck_coefficient_at_that_power_factor_microvolt_per_K": {"300 K": -149, "600 K": -178, "900 K": -172}, "gap_of_these_bands_eV": 0.37}, "ground_state": {"method": "r²SCAN+rVV10", "program": "dft", "energy_above_hull_meV_per_atom": 85, "magnetic_order": "none"}, "notes_on_the_results": {"notes": ["The undoped crystal's own electrons and holes change the coefficient by 10 μV/K or more up to 10¹⁹ per cm³ at 600 K and up to 10¹⁹ at 900 K, and the second set's often at heavier doping and lower temperature too. Those values hang on the gap, and on giving electrons and holes the same relaxation time. r²SCAN usually makes a gap too narrow. HSE06 gives these bands a gap of 0.56 eV.", "The bands have a gap of 0.37 eV, against a gap of 0.94 eV without spin–orbit coupling.", "Within 0.3 eV of their bottom, the conduction bands have minima at the zone-boundary point k = (0.5, 0, 0) (one valley). Here k is in the reciprocal axes of the conventional cell. Valleys with a barrier of under 15 meV between them count as one. Where two bands cross, the interpolation can make the crossing look like a valley.", "The sums count the calculated bands' states within 1.2 eV of the band edges, with BoltzTraP2's limit on the Fermi function's argument (fd._FD_XMAX) set to 60. For the second set, our script finds the mean squared velocity at each energy in bins of 0.005 meV, on up to eight randomly shifted k-meshes.", "BoltzTraP2 interpolated the bands from 1,578 k-points that symmetry leaves distinct, and misses further points near the edges by about 1 meV. The crystal's lattice planes lie up to 11.5 Å apart, so each k-point near a band edge was put on a line of 16 across the zone, at right angles to those planes. As a check, the sums were repeated with lines of half as many, and with a Fourier series that is smoother from one line to the next, each time with other random shifts. That changes the given tables of Seebeck coefficients and conductivities by 1% or less, with a coefficient's size taken as at least 86 μV/K and at most 500."]}, "run_times": {"this_property": ["r²SCAN single point, 2 runs (20 atoms): 25 s (18 k-points) and 33 s (80 k-points) on 4 vCPUs.", "r²SCAN single point with band energies, 3 runs (20 atoms, 18 k-points): from 30 s (bands at 31 k-points) to 63 s (bands at 44 k-points) on 4 vCPUs, summing to 2.1 min.", "r²SCAN+SOC single point with band energies, 3 runs (20 atoms, 18 k-points): from 58 s (bands at 27 k-points) to 3.1 min (bands at 87 k-points) on 16 vCPUs (Intel Xeon), summing to 6.6 min.", "r²SCAN+SOC single point with band energies, 11 runs (20 atoms, 18 k-points): from 2.0 min to 12 min (both of those: bands at 131 k-points) on 16 vCPUs (Intel Xeon), summing to 54 min.", "BoltzTraP2, band interpolation and Boltzmann transport, 3 runs (20 atoms, 15 bands): from 12 s (798 irreducible k-points) to 26 s (1,578 irreducible k-points) on 4 vCPUs (AMD EPYC), summing to 62 s.", "BoltzTraP2, band interpolation and search for valleys (20 atoms, 15 bands, 145 irreducible k-points): 2 s on 4 vCPUs (Intel Xeon).", "Together these used 17 vCPU-hours."]}}